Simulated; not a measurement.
{"formula": "AgIn3As2S2", "space_group": "P-4m2", "property": "second-order optical susceptibility", "method": {"name": "r²SCAN perturbation theory to third order, for the electrons at low frequency with the ions held, on the structure from r²SCAN+rVV10", "program": "The DFT code, with our own scripts for the figures over directions", "known_error": "The error of these figures isn't known, since our tests against measurement counted no such run."}, "notes": ["The response has local fields but no excitons, and keeps r²SCAN's own gap, which is about 0.2 eV on its k-mesh, though a mesh can miss the band edges.", "The remaining notes are on the crystal's structure and ground state.", "r²SCAN+rVV10 puts Cu's and Ag's filled d levels too high, so such a compound's gap is typically 0.6 to 1.1 eV too narrow, and can close."], "caution": "Some of these results are doubtful; see the notes after them.", "values": {"powder_d_pm_per_V": null, "largest_d_with_pump_and_harmonic_polarised_alike_pm_per_V": null}, "structure": {"cell": {"a": 4.205, "c": 11.831}, "sites": [["Ag", "1a", 0, 0, 0], ["In", "1d", 0, 0, 0.5], ["In", "2f", 0.5, 0.5, 0.2386], ["As", "2g", 0, 0.5, 0.3689], ["S", "2g", 0, 0.5, 0.8788]], "relaxed_in": "r²SCAN+rVV10", "starting_structure": "a calculated one, made by putting other elements into a structure from the Materials Project or the Crystallography Open Database and relaxing it with the learned potential PET-OMat"}, "ground_state": {"method": "r²SCAN+rVV10", "program": "dft", "energy_above_hull_meV_per_atom": 42, "magnetic_order": "none"}, "notes_on_the_results": {"notes": ["This run failed a check, so its figures are only in these notes, as calculated, and aren't given as values. In r²SCAN+rVV10 the gap is only 0.18 eV, under our limit of 0.3 eV, below which a response of third order may be far off. In r²SCAN+rVV10 the least direct gap is only 0.18 eV, under our limit of 0.7 eV, below which a response of third order depends strongly on the gap, and may not be converged.", "d = χ⁽²⁾/2 in pm/V, with x, y and z along a, b and c: d₃₁ = +0.27, and symmetry gives the rest.", "Kurtz and Perry's root mean square over orientations, as for a powder, is 0.23 pm/V. With the pump and its harmonic polarised alike, d reaches 0.31 pm/V, at θ = 55° from z and φ = 0° from x.", "The electrons' refractive index at low frequency is 3.307 for light polarised across c and 3.061 along it. Miller's ratio, the powder's d over the cube of the mean susceptibility of 9.41, is 0.000 pm/V."]}, "run_times": {"this_property": ["r²SCAN DFPT Raman tensors and χ⁽²⁾ with their ground state (8 atoms, 72 k-points, 1,445-point k-mesh for the density and further k-points of its own for the field's response): 77 min on 16 vCPUs (AMD EPYC)."]}}